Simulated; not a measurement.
{"formula": "Cs3SrPb2F9", "space_group": "P-3m1", "property": "relaxed structure and formation energy", "method": {"name": "r²SCAN", "program": "dft", "known_error": "On oxides and halides in our tests, it missed measured formation enthalpies by 0.07 eV per atom and volumes by 1% on average. Its competing phases and elements may have used any of our builds. Put on one zero, their energies agreed within 0.13 meV per atom in nine of ten, but about one magnetic run in fifty ended in another state."}, "notes": ["A learned potential took the relaxation's first steps, and DFT finished it. No distortion of lower symmetry was looked for, except any that an order of spins or orbitals brings, so the crystal may be unstable against one.", "The values with spin–orbit coupling rest on a further run, with no atom moved. All the others leave it out. In our tests on four compounds of Pb, formation energies lay 0.12 eV per atom below measured enthalpies on average without the coupling, and 0.03 below with it.", "The hull is built from a list of measured and predicted phases of these elements, in the same method. Most of those were relaxed by a learned potential and then loosely by DFT, which in a few left the potential's cell as it was.", "Without spin–orbit coupling, which lowers free atoms of Tl, Pb, Bi and Po, the cohesive energy is too high.", "A label such as Cs1 counts that element's sites, in the structure's order.", "The formation energy is relative to bcc Cs, fcc Sr (ferromagnetic in r²SCAN, unlike the real metal; the moments lower that metal by about 8 meV per Sr atom), fcc Pb and F₂ molecules.", "Our list of phases has no other structure of this formula, so none was compared.", "Without spin–orbit coupling, the gap in r²SCAN of a halide of Tl or Pb is typically about 10% too narrow.", "With spin–orbit coupling a gap in r²SCAN is usually too narrow, so it needn't be nearer the real one than the gap without."], "values": {"formation_energy_eV_per_atom": -3.019, "energy_above_hull_meV_per_atom": 16, "cohesive_energy_eV_per_atom": 4.18, "band_gap_eV": 4.53, "gap_is_direct": false, "least_direct_gap_eV": 4.62, "density_g_per_cm3": 5.33, "volume_Å3_per_atom": 22.28, "magnetic_order": "none", "formation_energy_with_spin_orbit_eV_per_atom": -2.97, "band_gap_with_spin_orbit_eV": 3.59, "least_direct_gap_with_spin_orbit_eV": 3.65, "dimensions_of_bonding": 3, "is_polar": false, "nearest_neighbours_Å": {"Sr–F": 2.38, "Pb–F": 2.42, "Cs–F": 3.37}, "neighbours": {"Cs1": "12 F at 3.40 Å [CsF₁₂ cuboctahedron]", "Cs2": "12 F (3 at 3.37, 6 at 3.40 and 3 at 3.43 Å) [CsF₁₂ cuboctahedron]", "Sr": "6 F at 2.38 Å [SrF₆ octahedron]", "Pb": "6 F at 2.42 Å [PbF₆ octahedron]", "F1": "2 Pb at 2.42 Å (180° apart) and 4 Cs (2 at 3.37 and 2 at 3.40 Å)", "F2": "1 Sr at 2.38 Å, 1 Pb at 2.42 Å and 4 Cs (3 at 3.40 and 1 at 3.43 Å)"}, "lowest_mixture_of_other_formulas": [{"formula": "CsPbF3", "space_group": "Pnma", "share_of_atoms": 0.667, "formation_energy_eV_per_atom": -2.709, "structure_is_by_analogy": true}, {"formula": "SrF2", "space_group": "Fm-3m", "share_of_atoms": 0.2, "formation_energy_eV_per_atom": -4.24, "structure_is_from": "the Materials Project"}, {"formula": "CsF", "space_group": "Fm-3m", "share_of_atoms": 0.133, "formation_energy_eV_per_atom": -2.856, "structure_is_from": "the Materials Project"}], "energy_above_that_mixture_meV_per_atom": 16}, "structure": {"cell": {"a": 6.804, "c": 8.334}, "sites": [["Cs", "1a", 0, 0, 0], ["Cs", "2d", "1/3", "2/3", 0.329], ["Sr", "1b", 0, 0, 0.5], ["Pb", "2d", "1/3", "2/3", 0.8297], ["F", "3e", 0.5, 0, 0], ["F", "6i", 0.1647, 0.8353, 0.6648]], "relaxed_in": "r²SCAN", "before_relaxation": {"source": "a calculated one from the Alexandria database", "space_group": "P-3m1", "cell": {"a": 6.892, "c": 8.447}, "sites": [["Cs", "1a", 0, 0, 0], ["Cs", "2d", "1/3", "2/3", 0.33], ["Sr", "1b", 0, 0, 0.5], ["Pb", "2d", "1/3", "2/3", 0.8299], ["F", "3e", 0.5, 0, 0], ["F", "6i", 0.1648, 0.8352, 0.6647]]}}, "notes_on_the_results": {"notes": ["Through its 6 F, Sr shares corners with 6 Pb. Through its 6 F, Pb shares corners with 3 Sr and 3 Pb (Pb–F–Pb 180°). That count leaves out Cs.", "The CsPbF₃ in the mixture lies 12 meV per atom below a measured form, which is in space group Pm-3m (COD 1525673).", "No moments survive from a start with parallel spins.", "The band gap is indirect, from Γ to a point near k = (0.13, 0.01, 0.41). The least direct gap lies at Γ. Here k is in the reciprocal axes of the conventional cell."]}, "run_times": {"relaxation_and_ground_state": ["The learned potential PET-MAD, first guess at the structure, which DFT may not use (15 atoms): 13 s on 4 vCPUs (AMD EPYC).", "r²SCAN single point, 3 runs (15 atoms): from 13 s (18 k-points) to 31 s (144 k-points) on 4 vCPUs (Intel Xeon), summing to 65 s.", "r²SCAN relaxation (15 atoms, 36 k-points, 4 steps): 18 s on 4 vCPUs (Intel Xeon).", "r²SCAN single point with band energies, 5 runs (15 atoms, 36 k-points): from 16 s (bands at 15 k-points) to 29 s (bands at 24 k-points) on 4 vCPUs (Intel Xeon), summing to 1.7 min.", "r²SCAN+SOC single point with band energies, 2 runs (15 atoms, 18 k-points): 6 s (bands at 10 k-points) and 12 s (with a search for the band edges over many further k-points) on 16 vCPUs.", "Together these used 18 vCPU-minutes."]}}